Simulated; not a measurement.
{"formula": "C6H16Br6N4O4Re", "space_group": "P-1", "property": "relaxed structure and formation energy", "method": {"name": "r²SCAN+rVV10", "program": "dft", "known_error": "On molecular and organic crystals with hydrogen in our tests, none with a Hubbard U, it put 14 formation energies 0.1 eV per atom below their measured enthalpies, and made volumes 5% too small, on average. Its competing phases and elements may have used any of our builds. Put on one zero, their energies agreed within 0.13 meV per atom in nine of ten, but about one magnetic run in fifty ended in another state."}, "notes": ["The values with spin–orbit coupling rest on a further run, with no atom moved and the spins started along c. All the others leave it out.", "The hull is built from a list of measured and predicted phases of these elements, in the same method. Most of those were relaxed by a learned potential and then loosely by DFT, which in a few left the potential's cell as it was.", "In our tests the cohesive energies of 22 transition metals missed by 0.4 eV per atom on average, and a compound carries its elements' errors in proportion.", "The formation energy leaves out zero-point energy, which matters with so much hydrogen, and in our tests those of compounds rich in N–H bonds lay 0.06 to 0.19 eV per atom below their measured enthalpies.", "The cohesive energy is relative to free atoms, and not to free molecules.", "An organic compound can lie far above the hull and still keep, since its bonds change only over high barriers.", "The groups are judged by their atoms' distances, and leave out bonds to metals.", "A label such as N1 counts that element's sites, in the structure's order.", "The formation energy is relative to N₂ molecules, H₂ molecules, hcp Re, graphite, O₂ molecules and solid Br₂.", "Our list of phases has no other structure of this formula, so none was compared.", "Without a U, the gap in r²SCAN+rVV10 of a compound with moments on an open d shell can be several times too narrow.", "With spin–orbit coupling a gap in r²SCAN+rVV10 is usually too narrow, so it needn't be nearer the real one than the gap without.", "The magnetic orders were compared without spin–orbit coupling, which is strong on Re, and can change which is lowest.", "r²SCAN+rVV10 can choose the wrong magnetic order, or give one to a crystal that really has none."], "caution": "Some of these results are doubtful; see the notes after them.", "structure": {"cell": {"a": 8.505, "b": 8.329, "c": 7.917, "alpha": 112.53, "beta": 110.8, "gamma": 95.59}, "sites": [["N", "2i", 0.3317, 0.6057, 0.559], ["N", "2i", 0.4654, 0.6654, 0.395], ["H", "2i", 0.1683, 0.5774, 0.8716], ["H", "2i", 0.1685, 0.7851, 0.5484], ["H", "2i", 0.2757, 0.4309, 0.8528], ["H", "2i", 0.3466, 0.1666, 0.8565], ["H", "2i", 0.2959, 0.5591, 0.6481], ["H", "2i", 0.3397, 0.8603, 0.3347], ["H", "2i", 0.522, 0.3162, 0.9662], ["H", "2i", 0.4508, 0.324, 0.6693], ["Re", "1a", 0, 0, 0], ["C", "2i", 0.2677, 0.7327, 0.5077], ["C", "2i", 0.3519, 0.7702, 0.4037], ["C", "2i", 0.4524, 0.5645, 0.4896], ["O", "2i", 0.2665, 0.5442, 0.844], ["O", "2i", 0.4043, 0.2723, 0.8553], ["Br", "2i", 0.0962, 0.1169, 0.3749], ["Br", "2i", 0.059, 0.3181, 0.0416], ["Br", "2i", 0.3096, 0.0012, 0.0488]], "relaxed_in": "r²SCAN+rVV10", "before_relaxation": {"source": "a measured one from the Crystallography Open Database", "space_group": "P-1", "cell": {"a": 8.261, "b": 8.313, "c": 8.343, "alpha": 108.54, "beta": 111.24, "gamma": 99.16}, "sites": [["N", "2i", 0.3288, 0.5987, 0.5532], ["N", "2i", 0.4641, 0.6653, 0.3936], ["H", "2i", 0.168, 0.569, 0.863], ["H", "2i", 0.1764, 0.7703, 0.5245], ["H", "2i", 0.274, 0.444, 0.845], ["H", "2i", 0.277, 0.163, 0.802], ["H", "2i", 0.2969, 0.551, 0.6191], ["H", "2i", 0.3262, 0.8437, 0.3406], ["H", "2i", 0.464, 0.285, 0.946], ["H", "2i", 0.4651, 0.3315, 0.6604], ["Re", "1a", 0, 0, 0], ["C", "2i", 0.2629, 0.7229, 0.4976], ["C", "2i", 0.3456, 0.7639, 0.397], ["C", "2i", 0.4517, 0.5636, 0.4878], ["O", "2i", 0.272, 0.5573, 0.8414], ["O", "2i", 0.3743, 0.2583, 0.8224], ["Br", "2i", 0.0621, 0.0805, 0.3393], ["Br", "2i", 0.0686, 0.3228, 0.0551], ["Br", "2i", 0.328, 0.0219, 0.0844]]}}, "values": {"formation_energy_eV_per_atom": -0.518, "energy_above_hull_meV_per_atom": 142, "cohesive_energy_eV_per_atom": 4.06, "band_gap_eV": 1.9, "gap_is_direct": false, "least_direct_gap_eV": 2.39, "density_g_per_cm3": 3.11, "volume_Å3_per_atom": 12.6, "magnetic_order": "ferromagnetic", "kind_of_order_is_decided_in_this_method": false, "net_moment_μB_per_formula_unit": 3.0, "formation_energy_with_spin_orbit_eV_per_atom": -0.516, "band_gap_with_spin_orbit_eV": 1.7, "covalent_groups_of_non_metals_per_formula_unit": {"C6H8N4": 1, "H2O": 4}, "dimensions_of_bonding": 0, "is_polar": false, "nearest_neighbours_Å": {"H–O": 0.97, "N–H": 1.03, "H–C": 1.08, "N–C": 1.34, "H–Br": 2.4, "Re–Br": 2.52}, "neighbours": {"N1 and N2": "1 H at 1.03 to 1.04 Å and 2 C at 1.34 to 1.37 Å (C–N–C 110°)", "H1 and H4": "1 O at 0.97 Å, facing 1 Br at 2.40 to 2.48 Å (O–H···Br 149 to 176°)", "H2 and H6": "1 C at 1.08 Å", "H3 and H7": "1 O at 0.98 Å, facing 1 O at 1.78 to 1.80 Å (O–H···O 146 to 163°)", "H5": "1 N at 1.04 Å, facing 1 O at 1.70 Å (N–H···O 164°)", "H8": "1 N at 1.03 Å, facing 1 O at 1.84 Å (N–H···O 149°)", "Re": "6 Br at 2.52 Å [ReBr₆ octahedron]", "C1 and C2": "1 H at 1.08 Å, 1 C at 1.36 Å and 1 N at 1.36 to 1.37 Å (C–C–N 107°)", "C3": "2 N at 1.34 Å and 1 C at 1.43 Å", "O1 and O2": "2 H at 0.97 to 0.98 Å (106 to 109° apart)", "Br1": "1 Re at 2.52 Å", "Br2 and Br3": "1 H at 2.40 to 2.48 Å (bonded to another atom) and 1 Re at 2.52 Å"}, "lowest_mixture_of_other_formulas": [{"formula": "NH4Br", "space_group": "P-43m", "share_of_atoms": 0.486, "formation_energy_eV_per_atom": -0.6, "structure_is_from": "the Materials Project"}, {"formula": "(NH4)2ReBr6", "space_group": "Fm-3m", "share_of_atoms": 0.23, "formation_energy_eV_per_atom": -0.572, "structure_is_from": "the Materials Project"}, {"formula": "CO2", "space_group": "Pa-3", "share_of_atoms": 0.122, "formation_energy_eV_per_atom": -1.384, "structure_is_from": "the Materials Project"}, {"formula": "C", "share_of_atoms": 0.122}, {"formula": "ReO2", "space_group": "Pbcn", "share_of_atoms": 0.041, "formation_energy_eV_per_atom": -1.69, "structure_is_from": "the Materials Project"}], "energy_above_that_mixture_meV_per_atom": 142}, "measured": ["Measured at 120 K: a = 8.261 Å, b = 8.313 Å, c = 8.343 Å, α = 108.54°, β = 111.24° and γ = 99.16° (Martínez-Lillo et al., Crystal Growth & Design, 2015; COD 4513008). The relaxed volume is 3.1% smaller. In the measured cell, the relaxed fractional coordinates put the farthest atom 0.58 Å from its measured place.", "Measured: volume 13.01 Å³/atom (120 K, diffraction)."], "notes_on_the_results": {"notes": ["DFT reaches this structure both by itself and after a learned potential has taken the relaxation's first steps. No distortion of lower symmetry was looked for, except any that an order of spins or orbitals brings, so the crystal may be unstable against one.", "Another state ties with parallel spins, which are shown by convention.", "The strongest bonds, judged by their lengths, form separate C₆H₈N₄, ReBr₆ and H₂O groups, and the shortest contact between those is H–O at 1.70 Å. Between atoms other than H it is O–O at 2.67 Å.", "The magnetic order is undecided, since the lowest states are too close to rank with confidence. The spins lie 7.9 Å or more apart and hardly couple, so they would be paramagnetic at all but the lowest temperatures.", "The gap depends on the order: in r²SCAN+rVV10 and on the same k-points, another state, with opposed spins and no net moment, has a gap that is 0.11 eV wider.", "The band gap runs from the top of the valence bands at a point near k = (0.19, −0.27, 0.51) in the majority spin to the bottom of the conduction bands at the zone-boundary point k = (0.5, 0.5, −0.5) in the other. At their nearest, the two edges' k-points lie 0.28 Å⁻¹ apart. The least direct gap within one spin lies at a point near k = (0.1, −0.31, 0.5). Here k is in the reciprocal axes of the conventional cell."]}, "run_times": {"relaxation_and_ground_state": ["The learned potential PET-MAD, first guess at the structure, which DFT may not use (37 atoms): 20 s on 4 vCPUs (Intel Xeon).", "r²SCAN+rVV10 single point, 20 runs: from 5 s (37 atoms, 3×3×3 k-mesh, spin-polarised, light settings) to 1.9 min (37 atoms, 96 k-points, spin-polarised) on 16 vCPUs (AMD EPYC), summing to 7.0 min.", "r²SCAN+rVV10 relaxation, 12 runs (spin-polarised): from 9 s (37 atoms, 3×3×3 k-mesh, 2 steps) to 95 s (37 atoms, 3×3×3 k-mesh, 9 steps) on 16 vCPUs (AMD EPYC), summing to 9.8 min.", "r²SCAN+rVV10 single point with band energies, 4 runs (37 atoms, spin-polarised): from 8 s (18 k-points, bands at 19 k-points) to 43 s (96 k-points, bands at 53 k-points) on 16 vCPUs (AMD EPYC), summing to 1.9 min.", "r²SCAN+rVV10+SOC single point with band energies, 2 runs (37 atoms, 18 k-points): 35 s (with a search for the band edges over many further k-points) and 43 s (bands at 19 k-points) on 16 vCPUs (AMD EPYC).", "Together these used 5.4 vCPU-hours."]}}